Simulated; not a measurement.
{"formula": "Mg5Te4S", "space_group": "I-4m2", "property": "spin–orbit splittings at the band edges", "method": {"name": "r²SCAN with spin–orbit coupling", "program": "dft", "known_error": "In our tests on 11 semiconductors with no atom heavier than tellurium, r²SCAN's split-off energies were typically 5% under the measured ones (in Carrier and Wei, arXiv:cond-mat/0403409), while its gaps are usually too narrow, and its spin splittings have had only one test against measurement (Sakano et al., arXiv:1205.3005)."}, "notes": ["The bands, and so the gap, were made self-consistent with spin–orbit coupling, with no atom moved.", "The remaining notes are on the crystal's structure and ground state.", "The gap in r²SCAN+rVV10 is typically 20 to 30% too narrow, by our tests.", "With spin–orbit coupling a gap in r²SCAN+rVV10 is usually too narrow, so it needn't be nearer the real one than the gap without."], "caution": "Some of these results are doubtful; see the notes after them.", "values": {"r²SCAN_gap_without_the_coupling_eV": 2.83, "r²SCAN_gap_with_the_coupling_eV": 2.57, "valence_top_at": "Γ", "conduction_bottom_at": "Γ", "valence_spin_splitting_meV": 0, "valence_spin_splitting_coefficient_α_eV_Å": "under 0.05", "conduction_spin_splitting_meV": 0, "conduction_spin_splitting_coefficient_α_eV_Å": "under 0.05"}, "structure": {"cell": {"a": 4.466, "c": 30.953}, "sites": [["Mg", "2a", 0, 0, 0], ["Mg", "4e", 0, 0, 0.2126], ["Mg", "4e", 0, 0, 0.3932], ["Te", "4f", 0, 0.5, 0.0534], ["Te", "4f", 0, 0.5, 0.6598], ["S", "2c", 0, 0.5, 0.25]], "relaxed_in": "r²SCAN+rVV10", "starting_structure": "a calculated one, made by putting other elements into a structure from the Materials Project or the Crystallography Open Database and relaxing it with the learned potential PET-OMat"}, "ground_state": {"method": "r²SCAN+rVV10", "program": "dft", "energy_above_hull_meV_per_atom": 38, "magnetic_order": "none"}, "notes_on_the_results": {"notes": ["Without the coupling, the valence edge at Γ has three levels within 167 meV. With it, the second pair of levels there lies 126 meV lower than the first, and the third 411 meV lower. The closest fit to one threefold level has a split-off energy of 318 meV. That doesn't count as a value, since without the coupling another level lies only 226 meV beyond them, and may be among those pairs.", "Without the coupling, the conduction edge isn't a threefold level that lies clear of the other bands, so it gets no split-off energy.", "Spins at the valence edge: the band's two branches lie within 1 meV of each other. Near Γ they have no splitting that is linear in k, or one with a coefficient under 0.05 eV Å.", "Spins at the conduction edge: the band's two branches lie within 1 meV of each other. Near Γ they have no splitting that is linear in k, or one with a coefficient under 0.05 eV Å."]}, "run_times": {"this_property": ["r²SCAN single point, 2 runs (10 atoms): 4 s (25 k-points) and 17 s (144 k-points) on 4 vCPUs (AMD EPYC).", "r²SCAN single point with band energies, 4 runs (10 atoms, 25 k-points): from 8 s (bands at 4 k-points) to 29 s (bands at 49 k-points) on 4 vCPUs (AMD EPYC), summing to 55 s.", "r²SCAN+SOC single point with band energies (10 atoms, 25 k-points, with a search for the band edges): 2.7 min on 16 vCPUs (Intel Xeon).", "Together these used 49 vCPU-minutes."]}}